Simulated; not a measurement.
{"formula": "PbCd2Ni6Te3O18", "space_group": "P6_3/m", "property": "Bader charges", "method": {"name": "r²SCAN+U (U = 2.4 eV on Ni), with Bader's analysis of the density", "program": "our DFT code", "known_error": "In our tests on over 100 crystals, our DFT code's and VASP's mean charges of an element differed by 0.01 e in the median, and by about 0.3 e at most, in perchlorates, where our DFT code's match a calculation with all the electrons."}, "notes": ["A Bader charge is not an oxidation state: in a salt it's usually smaller, and in an alloy it also counts how the atoms share the space.", "Our own script averages the atoms' charges, and gives any maximum of the density on a bond between two like atoms of a non-metal or metalloid to those atoms.", "The values leave out spin–orbit coupling.", "The remaining notes are on the crystal's structure and ground state.", "In our tests on oxides of divalent Mn or Ni, the gap in r²SCAN with a U was mostly too narrow, by up to 1.8 eV.", "r²SCAN+U can choose the wrong magnetic order, or give one to a crystal that really has none."], "values": {"mean_charges_e": {"Pb": 1.5, "Cd": 1.4, "Ni": 1.33, "Te": 3.37, "O": -1.25}, "mean_basin_volumes_Å3": {"Pb": 22.0, "Cd": 12.8, "Ni": 8.8, "Te": 8.8, "O": 11.9}}, "structure": {"cell": {"a": 9.387, "c": 8.925}, "sites": [["Pb", "2b", 0, 0, 0], ["Cd", "4f", "1/3", "2/3", 0.064], ["Ni", "12i", 0.0094, 0.3585, 0.0887], ["Te", "6h", 0.3598, 0.3364, 0.25], ["O", "6h", 0.1283, 0.5485, 0.25], ["O", "6h", 0.2941, 0.1083, 0.25], ["O", "12i", 0.1015, 0.7963, 0.0919], ["O", "12i", 0.1237, 0.5174, 0.5894]], "relaxed_in": "r²SCAN+U (U = 2.4 eV on Ni)", "starting_structure": "a calculated one from the Materials Project"}, "ground_state": {"method": "r²SCAN+U", "program": "our DFT code", "energy_above_hull_meV_per_atom": 0, "magnetic_order": "antiferromagnetic"}, "run_times": {"this_property": ["Our DFT code, r²SCAN+U single point with Bader charges (60 atoms, 80 k-points, spin-polarised): 4.9 min on 16 vCPUs (Intel Xeon)."]}}